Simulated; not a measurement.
{"formula": "AgInSiSe4", "space_group": "I-4", "property": "effective masses", "method": {"name": "r²SCAN+rVV10 without spin–orbit coupling or phonons, as the bare bands' conductivity masses, averaged over each edge's carriers at 300 K", "program": "The DFT code and BoltzTraP2 26.3.1", "known_error": "In our tests against HSE06 with spin–orbit coupling, r²SCAN's mean masses were 8% off for the electrons of 12 semiconductors and 13% off for the holes of nine, which were mostly too light."}, "notes": ["A carrier's mass is the harmonic mean over directions.", "The distance to the next band is the least at one k-point, among the states within 0.1 eV of the edge.", "Coordinates of k are in the reciprocal axes of the conventional cell.", "The remaining notes are on the crystal's structure and ground state.", "r²SCAN+rVV10 puts Cu's and Ag's filled d levels too high, so such a compound's gap is typically 0.6 to 1.1 eV too narrow, and can close."], "structure": {"cell": {"a": 6.045, "c": 10.284}, "sites": [["Ag", "2a", 0, 0, 0], ["In", "2b", 0, 0, 0.5], ["Si", "2c", 0, 0.5, 0.25], ["Se", "8g", 0.234, 0.2617, 0.3536]], "relaxed_in": "r²SCAN+rVV10", "starting_structure": "a calculated one from the Alexandria database"}, "values": {"electron_mass_mₑ": 0.22, "electron_masses_by_direction_mₑ": {"in the ab plane": 0.18, "along c": 0.35}, "electron_density_of_states_mass_mₑ": 0.22, "effective_density_of_conduction_states_at_300_K_per_cm3": 2.6e+18, "conduction_bottom_at": "Γ", "distance_to_the_next_conduction_band_eV": 1.45, "hole_mass_mₑ": 1.1, "hole_masses_by_direction_mₑ": {"in the ab plane": 1.4, "along c": 0.68}, "hole_density_of_states_mass_mₑ": 2.0, "effective_density_of_valence_states_at_300_K_per_cm3": 7.1e+19, "valence_top_at": "zone-boundary point k = (0.5, 0.5, 0)", "distance_to_the_next_valence_band_eV": 0.2}, "ground_state": {"method": "r²SCAN+rVV10", "program": "dft", "energy_above_hull_meV_per_atom": 12, "magnetic_order": "none"}, "run_times": {"this_property": ["r²SCAN+rVV10 single point with band energies (7 atoms, 4×4×4 k-mesh, bands at 48 k-points): 23 s on 4 vCPUs (AMD EPYC).", "r²SCAN+rVV10 single point with band energies, 5 runs (7 atoms, 4×4×4 k-mesh): from 8 s (bands at 125 k-points) to 23 s (bands at 285 k-points) on 16 vCPUs (AMD EPYC), summing to 68 s.", "BoltzTraP2, band interpolation and Boltzmann transport (7 atoms, 4 bands, 680 irreducible k-points): 26 s on 4 vCPUs (AMD EPYC).", "Together these used 21 vCPU-minutes."]}}